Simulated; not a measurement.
{"formula": "TbVO3", "space_group": "P2_1/c", "property": "band gap and magnetic moments under pressure", "method": {"name": "r²SCAN+U (U = 1 eV on V), from cells of slightly less and more volume with the shape and atoms relaxed, at 0 K", "program": "our DFT code", "known_error": "In our tests of r²SCAN on nine mostly stiff crystals without moments, the gap's dE/d ln V was on average 1.0 eV from the measured one and its dE/dP 7 meV per GPa, though a soft crystal's error per GPa can be many times that, and those tests say nothing of a magnet's slopes; none of those tests used our PAW files with 4f in the core."}, "notes": ["With 4f held in the core, the band edges are those of the other electrons, and the real crystal may have a 4f level between them.", "The remaining notes are on the crystal's structure and ground state.", "Tb is calculated as trivalent, with its 4f electrons held in the core, so their moment and levels are left out. Its PAW file is pslibrary's, regenerated with an added f projector that was set by agreement with VASP.", "Tb's filled 4f level can really lie above the anions' bands, and narrow the gap greatly.", "In our tests on oxides, the gap in r²SCAN with a U missed measured ones by 0.5 eV on average, and was about as often too wide as too narrow.", "r²SCAN+U can choose the wrong magnetic order, or give one to a crystal that really has none.", "With a U, an order of the d orbitals can distort a crystal far more than it really does."], "caution": "Some of these results are doubtful; see the notes after them.", "values": {"gap_slope_with_pressure_meV_per_GPa": -4.8, "gap_slope_with_log_volume_eV": 0.96, "least_direct_gap_slope_with_log_volume_eV": 0.78, "log_moment_slope_with_log_volume": 0.27, "hydrostatic_bulk_modulus_GPa": 201}, "structure": {"cell": {"a": 7.536, "b": 5.295, "c": 5.662, "beta": 90.1}, "sites": [["Tb", "4e", 0.25, 0.0213, 0.4297], ["V", "2a", 0, 0, 0], ["V", "2b", 0.5, 0, 0], ["O", "4e", 0.0548, 0.1965, 0.6909], ["O", "4e", 0.2502, 0.6088, 0.5365], ["O", "4e", 0.4431, 0.1864, 0.7024]], "relaxed_in": "r²SCAN+U (U = 1 eV on V)", "starting_structure": "a calculated one from the Materials Project"}, "ground_state": {"method": "r²SCAN+U", "program": "our DFT code", "energy_above_hull_meV_per_atom": 0, "band_gap_eV": 1.35, "magnetic_order_without_4f_moments": "antiferromagnetic"}, "notes_on_the_results": {"notes": ["With 2% less and more volume (steps of 0.02 in ln V), and the shape and atoms relaxed, in the same magnetic order, the pressure changes by +4.20 and −3.85 GPa, which is a bulk modulus of 201 GPa. Each 1% of volume changes a by 0.35%, b by 0.39% and c by 0.26%, and the angles too.", "The r²SCAN+U gap changes by −19 meV when squeezed and by +19 meV when stretched, so dE/d ln V is 0.96 eV and dE/dP is −4.8 meV per GPa.", "The least direct gap changes by −15 meV when squeezed and by +16 meV when stretched, so its dE/d ln V is 0.78 eV and its dE/dP is −3.9 meV per GPa.", "The integral of the spin density's size, which is 0.40 μB per atom, changes by −0.54% when squeezed and by +0.54% when stretched, so d ln m/d ln V is 0.27.", "A slope of under 1 eV in the volume is within the method's error, so even its sign is unsure.", "The remaining notes are on the crystal's structure and ground state.", "The crystal's structure is within 0.1 Å of space group Pnma.", "The crystal's relaxation began in space group Pnma with 20 atoms in the primitive cell, and didn't keep that symmetry."]}, "run_times": {"this_property": ["Our DFT code, r²SCAN+U relaxation in a fixed cell, 9 runs (20 atoms, 160 k-points, spin-polarised): from 59 s (2 steps) to 5.8 min (6 steps) on 16 vCPUs (Intel Xeon), summing to 29 min.", "Our DFT code, r²SCAN+U single point with band energies, 3 runs (20 atoms, 160 k-points, bands at 67 k-points, spin-polarised): 60 to 78 s each on 16 vCPUs (Intel Xeon), summing to 3.5 min.", "Together these used 8.6 vCPU-hours."]}}